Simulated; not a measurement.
{"formula": "LiTa4O8", "space_group": "Cm", "property": "relaxed structure and formation energy", "method": {"name": "r²SCAN", "program": "dft", "known_error": "On oxides and halides in our tests, it missed measured formation enthalpies by 0.07 eV per atom and volumes by 1% on average. Its competing phases and elements may have used any of our builds. Put on one zero, their energies agreed within 0.13 meV per atom in nine of ten, but about one magnetic run in fifty ended in another state."}, "notes": ["A learned potential took the relaxation's first steps, and DFT finished it. No distortion of lower symmetry was looked for, except any that an order of spins or orbitals brings, so the crystal may be unstable against one.", "The values with spin–orbit coupling rest on a further run, with no atom moved. All the others leave it out.", "The hull is built from a list of measured and predicted phases of these elements, in the same method. Most of those were relaxed by a learned potential and then loosely by DFT, which in a few left the potential's cell as it was.", "In our tests the cohesive energies of 22 transition metals missed by 0.4 eV per atom on average, and a compound carries its elements' errors in proportion.", "The states at the Fermi level are averaged over about 0.1 eV.", "A label such as Li1 counts that element's sites, in the structure's order.", "The formation energy is relative to bcc Li, bcc Ta and O₂ molecules.", "Our list of phases has no other structure of this formula, so none was compared."], "caution": "Some of these results are doubtful; see the notes after them.", "structure": {"cell": {"a": 9.602, "b": 10.174, "c": 9.582, "beta": 95.62}, "sites": [["Li", "2a", 0, 0, 0], ["Li", "2a", 0.2562, 0, 0.1681], ["Li", "2a", 0.6088, 0, 0.5346], ["Ta", "2a", 0.0241, 0, 0.4812], ["Ta", "2a", 0.2314, 0, 0.6887], ["Ta", "2a", 0.5275, 0, -0.0173], ["Ta", "2a", 0.7293, 0, 0.1859], ["Ta", "4b", 0.0074, 0.2166, 0.7052], ["Ta", "4b", 0.0165, 0.2796, 0.1986], ["Ta", "4b", 0.2402, 0.2799, 0.971], ["Ta", "4b", 0.2491, 0.2159, 0.4652], ["O", "4b", 0.0815, 0.3617, 0.8501], ["O", "4b", 0.084, 0.1359, 0.3501], ["O", "4b", 0.1268, 0.3137, 0.5834], ["O", "4b", 0.1283, 0.1634, 0.0849], ["O", "4b", 0.1733, 0.3642, 0.3222], ["O", "4b", 0.1725, 0.136, 0.8195], ["O", "4b", 0.3657, 0.366, 0.1261], ["O", "4b", 0.3633, 0.1363, 0.6312], ["O", "4b", 0.3767, 0.1646, 0.3295], ["O", "4b", 0.3802, 0.3344, 0.841], ["O", "4b", 0.391, 0.1337, 0.0443], ["O", "4b", 0.393, 0.3629, 0.5382]], "relaxed_in": "r²SCAN", "before_relaxation": {"source": "a guess, made by putting other elements into another crystal's structure, and relaxing or resizing it with learned potentials", "space_group": "Cm", "cell": {"a": 9.618, "b": 10.17, "c": 9.62, "beta": 95.43}, "sites": [["Li", "2a", 0, 0, 0], ["Li", "2a", 0.2426, 0, 0.223], ["Li", "2a", 0.5664, 0, 0.5555], ["Ta", "2a", 0.0209, 0, 0.5116], ["Ta", "2a", 0.2242, 0, 0.7134], ["Ta", "2a", 0.5225, 0, 0.0106], ["Ta", "2a", 0.7234, 0, 0.2137], ["Ta", "4b", 0.0047, 0.2191, 0.7305], ["Ta", "4b", 0.0068, 0.2785, 0.2295], ["Ta", "4b", 0.2391, 0.2786, 0.995], ["Ta", "4b", 0.2412, 0.2199, 0.4954], ["O", "4b", 0.0787, 0.3619, 0.8792], ["O", "4b", 0.0802, 0.1357, 0.3774], ["O", "4b", 0.1213, 0.3206, 0.6109], ["O", "4b", 0.1224, 0.1714, 0.1126], ["O", "4b", 0.1651, 0.3639, 0.3479], ["O", "4b", 0.166, 0.1358, 0.8474], ["O", "4b", 0.3574, 0.3643, 0.1547], ["O", "4b", 0.3585, 0.136, 0.6557], ["O", "4b", 0.3697, 0.1604, 0.3578], ["O", "4b", 0.3773, 0.3377, 0.8689], ["O", "4b", 0.3876, 0.1351, 0.0714], ["O", "4b", 0.389, 0.3618, 0.5675]]}}, "values": {"formation_energy_eV_per_atom": -2.836, "energy_above_hull_meV_per_atom": 0, "cohesive_energy_eV_per_atom": 7.15, "band_gap_eV": 0.0, "states_at_fermi_level_per_eV_per_atom": 0.13, "unenhanced_sommerfeld_coefficient_mJ_per_K2_per_mol_of_atoms": 0.31, "density_g_per_cm3": 9.18, "volume_Å3_per_atom": 11.94, "magnetic_order": "none", "formation_energy_with_spin_orbit_eV_per_atom": -2.832, "band_gap_with_spin_orbit_eV": 0.0, "states_at_fermi_level_with_spin_orbit_per_eV_per_atom": 0.14, "dimensions_of_bonding": 3, "is_polar": true, "nearest_neighbours_Å": {"Ta–O": 1.94, "Li–O": 1.96}, "neighbours": {"Li1 and Li2": "6 O at 2.17 to 2.49 Å [distorted LiO₆ trigonal prism; 2 more O at 2.87 Å]", "Li3": "4 O (2 at 1.96 and 2 at 2.58 Å, the nearest two 151° apart) [LiO₄, all to one side, with angles of 65, 69, 133 and 151°; 2 more O at 2.96 Å]", "Ta1, Ta2, Ta3 and Ta4": "4 O at 1.99 to 2.02 Å and 5 Ta (1 at 2.61 to 2.67 and 4 at 3.04 to 3.10 Å)", "Ta5, Ta6, Ta7 and Ta8": "6 O at 1.94 to 2.15 Å and 2 Ta at 3.04 to 3.10 Å [TaO₆ octahedron, angles 74 to 128°]", "O1, O2, O6, O8 and O12": "3 Ta at 1.99 to 2.12 Å", "O3": "1 Li at 1.96 Å and 2 Ta at 1.98 Å", "O4": "2 Ta at 1.99 and 2.00 Å and 2 Li at 2.17 and 2.18 Å", "O5": "3 Ta (1 at 2.01, 1 at 2.02 and 1 at 2.12 Å) and 1 Li at 2.58 Å", "O7 and O11": "3 Ta at 2.01 to 2.15 Å and 1 Li at 2.29 to 2.30 Å", "O9 and O10": "2 Ta at 1.94 to 2.01 Å (148° apart) and 1 Li at 2.48 to 2.49 Å"}, "shortest_distances_of_other_pairs_Å": {"Li–Li": 2.81, "Li–Ta": 3.28}, "lowest_mixture_of_other_formulas": [{"formula": "LiTa3O8", "space_group": "C2/c", "share_of_atoms": 0.462, "formation_energy_eV_per_atom": -3.04, "structure_is_from": "the Materials Project"}, {"formula": "Ta4O5", "space_group": "P4_2/nmc", "share_of_atoms": 0.346, "formation_energy_eV_per_atom": -2.428, "structure_is_by_analogy": true}, {"formula": "LiTaO3", "space_group": "R3c", "share_of_atoms": 0.192, "formation_energy_eV_per_atom": -2.946, "structure_is_from": "the Materials Project"}], "energy_above_that_mixture_meV_per_atom": -26}, "notes_on_the_results": {"notes": ["The crystal's relaxation moved far from the starting structure.", "Through their 6 O, Li1 and Li2 each share edges with 1 Li and 5 Ta, and corners with 4 Ta. Through its 4 O, Li3 shares edges with 3 Ta, and corners with 4 Ta. Through its 4 to 6 O, each Ta shares edges with 0 to 2 Li and 0 to 2 Ta, and corners with 0 to 2 Li and 6 to 8 Ta (Ta–O–Ta 98 to 148°).", "The relaxed crystal is itself among the listed phases, one built by analogy with a form of NaTa₄O₈.", "No lower state came from starting with parallel or opposed spins.", "Its Fermi level lies about 0.7 eV above a gap of about 1.1 eV, with 3 electrons between them for every 39 atoms."]}, "run_times": {"relaxation_and_ground_state": ["The learned potential PET-MAD, first guess at the structure, which DFT may not use (39 atoms): 17 s on 4 vCPUs (Intel Xeon).", "r²SCAN single point, 17 runs: from 14 s (39 atoms, 50 k-points, light settings) to 57 s (39 atoms, 192 k-points) on 16 vCPUs (AMD EPYC), summing to 9.6 min.", "r²SCAN relaxation (39 atoms, 96 k-points, 12 steps): 2.2 min on 16 vCPUs (AMD EPYC).", "r²SCAN single point with band energies (39 atoms, 96 k-points, bands at 161 k-points): 2.1 min on 16 vCPUs (AMD EPYC).", "r²SCAN single point with density of states (39 atoms, 45 k-points, 360-point k-mesh for the density of states): 62 s on 16 vCPUs (AMD EPYC).", "r²SCAN+SOC single point with density of states (39 atoms, 45 k-points, 360-point k-mesh for the density of states): 4.3 min on 16 vCPUs (AMD EPYC).", "Together these used 5.1 vCPU-hours."]}}